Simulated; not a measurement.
{"formula": "LaScO3", "space_group": "Pnma", "property": "an insulator's quasiparticle gap, as photoemission measures it", "method": {"name": "a repeat of G₀W₀, starting from the crystal as relaxed in r²SCAN", "program": "VASP 6.6.1", "settings": {"start": "r²SCAN"}, "as_run": ["G₀W₀ was repeated only on a coarser k-mesh and with the smaller bases, with no estimate of the repeat's own error. The corrections for finer meshes and for the largest basis are our DFT code's in both results, and are unchecked."], "by_quantity": ["band gap, least direct gap: G₀W₀ from r²SCAN"], "the_first_calculation_in_general": "One step of many-body perturbation theory corrects a starting functional's band edges for screened exchange and correlation. Excitons, phonons and spin–orbit coupling, which usually lower absorption edges, are left out. Started from r²SCAN it averaged 0.1 eV above 24 simple solids' measured gaps, and started from HSE06 0.3, scattering by 0.2. From r²SCAN, shallow filled d levels left gaps too narrow, by 1.4 eV in CuCl and 0.5 in ZnO, probably partly because our basis is incomplete. Our DFT code calculates the quasiparticle levels. Our own scripts extrapolate them in plane waves and k-points, interpolate the corrections onto the crystal's denser bands, and for heavy atoms may estimate spin–orbit coupling from its effect in r²SCAN."}, "notes": ["VASP repeated G₀W₀ from r²SCAN on the ground state's structure, with its own PAW files, on 2 k-points. VASP also repeated the runs that extrapolate the basis, up to a cutoff of 165 eV in the screening, on a coarse mesh. The corrections for finer meshes and higher cutoffs are our DFT code's."], "caution": "Some of these results are doubtful; see the notes after them.", "structure": {"cell": {"a": 5.796, "b": 8.097, "c": 5.678}, "sites": [["La", "4c", 0.0438, 0.25, 0.4891], ["Sc", "4a", 0, 0, 0], ["O", "4c", 0.4679, 0.25, 0.598], ["O", "8d", 0.2042, 0.5522, 0.7043]], "relaxed_in": "r²SCAN", "starting_structure": "a measured one from the Crystallography Open Database"}, "values": {"band_gap_by_G₀W₀_from_r²SCAN_in_eV": 6.94, "least_direct_gap_by_G₀W₀_from_r²SCAN_in_eV": 6.94, "excess_of_the_least_direct_gap_over_the_band_gap_by_G₀W₀_from_r²SCAN_in_eV": 0}, "notes_on_the_results": {"notes": ["Band gap by G₀W₀: 6.94 eV with VASP's runs in place of those of our DFT code, against 6.98 from our DFT code alone.", "G₀W₀ was repeated only on a coarser k-mesh and with the smaller bases, with no estimate of the repeat's own error. The corrections for finer meshes and for the largest basis are our DFT code's in both results, and are unchecked."]}, "run_times": {"this_calculation": ["VASP, G₀W₀@r²SCAN quasiparticle energies with their ground state, 3 runs (20 atoms, 2 k-points): from 7.4 min (736 bands, 105 eV screening cutoff) to 11 min (1,360 bands, 165 eV screening cutoff) on 16 vCPUs, summing to 26 min."]}}